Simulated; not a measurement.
{"formula": "Sc2ZrTe4", "space_group": "C2/m", "property": "relaxed structure and formation energy", "method": {"name": "r²SCAN+rVV10", "program": "dft"}, "notes": ["A learned potential took the relaxation's first steps, and DFT finished it. No distortion of lower symmetry was looked for, except any that an order of spins or orbitals brings, so the crystal may be unstable against one.", "The values with spin–orbit coupling rest on a further run, with no atom moved. All the others leave it out.", "The hull is built from a list of measured and predicted phases of these elements, in the same method. Most of those were relaxed by a learned potential and then loosely by DFT, which in a few left the potential's cell as it was.", "In our tests the cohesive energies of 22 transition metals missed by 0.4 eV per atom on average, and a compound carries its elements' errors in proportion.", "The states at the Fermi level are averaged over about 0.1 eV.", "A label such as Te1 counts that element's sites, in the structure's order.", "The formation energy is relative to hcp Sc (ferromagnetic in r²SCAN+rVV10, unlike the real metal; the moments lower that metal by about 40 meV per Sc atom), ω-Zr (lower in r²SCAN+rVV10 than its usual form) and trigonal Te.", "Our list of phases has no other structure of this formula, so none was compared."], "structure": {"cell": {"a": 15.035, "b": 4.109, "c": 7.269, "beta": 118.51}, "sites": [["Sc", "4i", 0.248, 0, 0.2263], ["Zr", "2a", 0, 0, 0], ["Te", "4i", 0.1177, 0, 0.7788], ["Te", "4i", 0.3733, 0, 0.6983]], "relaxed_in": "r²SCAN+rVV10", "before_relaxation": {"source": "a calculated one from the Alexandria database", "space_group": "C2/m", "cell": {"a": 15.123, "b": 4.12, "c": 7.303, "beta": 118.28}, "sites": [["Sc", "4i", 0.2469, 0, 0.2248], ["Zr", "2a", 0, 0, 0], ["Te", "4i", 0.1179, 0, 0.7788], ["Te", "4i", 0.3738, 0, 0.6975]]}}, "values": {"formation_energy_eV_per_atom": -1.306, "energy_above_hull_meV_per_atom": 30, "cohesive_energy_eV_per_atom": 4.8, "band_gap_eV": 0.0, "states_at_fermi_level_per_eV_per_atom": 0.23, "unenhanced_sommerfeld_coefficient_mJ_per_K2_per_mol_of_atoms": 0.55, "density_g_per_cm3": 5.82, "volume_Å3_per_atom": 28.18, "magnetic_order": "none", "formation_energy_with_spin_orbit_eV_per_atom": -1.298, "band_gap_with_spin_orbit_eV": 0.0, "states_at_fermi_level_with_spin_orbit_per_eV_per_atom": 0.23, "dimensions_of_bonding": 3, "is_polar": false, "nearest_neighbours_Å": {"Sc–Te": 2.89, "Zr–Te": 2.9}, "neighbours": {"Sc": "6 Te (3 at 2.89, 2 at 2.97 and 1 at 3.02 Å) and 1 Zr at 3.28 Å [ScTe₆ octahedron, angles 84 to 95°]", "Zr": "6 Te (2 at 2.90 and 4 at 2.94 Å) and 2 Sc at 3.28 Å [ZrTe₆ octahedron, angles 86 to 94°]", "Te1": "3 Sc at 2.89 Å and 1 Zr at 2.90 Å", "Te2": "2 Zr at 2.94 Å and 3 Sc (2 at 2.97 and 1 at 3.02 Å)"}, "shortest_distances_of_other_pairs_Å": {"Sc–Sc": 3.9}, "lowest_mixture_of_other_formulas": [{"formula": "Sc2Te3", "space_group": "Fddd", "share_of_atoms": 0.714, "formation_energy_eV_per_atom": -1.442, "structure_is_from": "the Materials Project"}, {"formula": "ZrTe", "space_group": "P-6m2", "share_of_atoms": 0.286, "formation_energy_eV_per_atom": -1.074, "structure_is_from": "the Materials Project"}], "energy_above_that_mixture_meV_per_atom": 30}, "notes_on_the_results": {"notes": ["Through its 6 Te, Sc shares a face with 1 Zr, edges with 6 Sc, and corners with 6 Zr. Through its 6 Te, Zr shares faces with 2 Sc, edges with 2 Zr, and corners with 12 Sc.", "The relaxed crystal is itself among the listed phases, one from Alexandria.", "No lower state came from starting with parallel or opposed spins.", "It has no gap, as the valence and conduction bands overlap, by at least 0.45 eV.", "With spin–orbit coupling it has no gap, as the valence and conduction bands overlap by at least 0.45 eV. Without it there is none, as they overlap by at least 0.45 eV. The two overlaps come from different k-points, so a change in them needn't all be the coupling's."], "on_the_method": {"known_error": "On compounds with a large volume per atom in our tests, it missed measured formation enthalpies by 0.06 eV per atom and volumes by 1.7% on average. Its competing phases and elements may have used any of our builds. Put on one zero, their energies agreed within 0.13 meV per atom in nine of ten, but about one magnetic run in fifty ended in another state."}}, "run_times": {"relaxation_and_ground_state": ["The learned potential PET-MAD, first guess at the structure, which DFT may not use (7 atoms): 12 s on 4 vCPUs (AMD EPYC).", "r²SCAN+rVV10 single point, 5 runs (7 atoms): from 10 s (200 k-points, light settings) to 13 s (48 k-points, spin-polarised) on 4 vCPUs (AMD EPYC), summing to 57 s.", "r²SCAN+rVV10 single point, 8 runs: from 8 s (7 atoms, 200 k-points, spin-polarised, light settings) to 25 s (14 atoms, 120 k-points, spin-polarised, light settings) on 16 vCPUs (AMD EPYC), summing to 1.8 min.", "r²SCAN+rVV10 relaxation (7 atoms, 200 k-points, 6 steps): 14 s on 16 vCPUs (AMD EPYC).", "r²SCAN+rVV10 single point with band energies, 2 runs (7 atoms, 240 k-points): 11 s (bands at 296 k-points) and 28 s (bands at 1,077 k-points) on 16 vCPUs (AMD EPYC).", "r²SCAN+rVV10 single point with band energies (7 atoms, 240 k-points, bands at 18 k-points): 19 s on 4 vCPUs (AMD EPYC).", "r²SCAN+rVV10 single point with density of states (7 atoms, 108 k-points, 864-point k-mesh for the density of states): 10 s on 16 vCPUs (AMD EPYC).", "r²SCAN+rVV10+SOC single point with density of states (7 atoms, 108 k-points, 864-point k-mesh for the density of states): 30 s on 16 vCPUs (AMD EPYC).", "r²SCAN+rVV10+SOC single point with band energies (7 atoms, 108 k-points, bands at 13 k-points): 11 s on 16 vCPUs (AMD EPYC).", "Together these used 63 vCPU-minutes."]}}